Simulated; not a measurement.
{"formula": "Sc3ZrNi", "space_group": "C2/m", "property": "orbital make-up of the electronic states", "method": {"name": "r²SCAN, with Löwdin's projections of the states", "program": "our DFT code", "known_error": "In our tests on 61 crystals, our DFT code and VASP agreed within 0.05 eV on a centre and 1 point on a share nine times in ten, but another choice of orbitals often changes a share by 10 to 60% of itself, and typically moves a centre by 0.1 eV, or by 0.3 for an early metal's d and 0.7 for a metal's p."}, "notes": ["Our DFT code projects the states on free atoms' orbitals, made orthogonal by Löwdin's method, and our own script averages over energy, so counts and shares are approximate.", "A shell's centre is the mean energy of the middle 80% of its filled states, over all its element's atoms, and its marks are the means around their 10% and 90% points. Its count includes its share of the bonds, so a formally empty shell has one too.", "Energies are from the Fermi level, and states are counted down to −12 eV, or −17 for Sc 3d and Zr 4d. A shell may have gaps between its marks, so its centre is a mean and needn't be a level. Weight in a distant band can pull a mark far out, and the centre too.", "Densities of states are of both spins, and are converged to about 5%, except beside narrow peaks and in dips. Those at the Fermi level are averaged over about 0.1 eV, so beside a steep edge they take in its tail.", "The rest of the states lies in shells that aren't named, such as most elements' outer s, or in no orbital, as between the atoms. Most metals' empty p shells aren't projected on, so their neighbours' counts and shares take in part of that weight.", "The d shell of Sc is wide enough to take in part of the neighbours' states, so its weight in the filled states and at the Fermi level can be too high."], "caution": "The crystal's structure or ground state is in some doubt; see the notes after the results.", "values": {"filled_shells": {"Sc 3d": {"electrons_per_atom": 1.9, "centre_eV": -1.38, "lower_mark_eV": -2.9, "upper_mark_eV": -0.2}, "Zr 4d": {"electrons_per_atom": 3.3, "centre_eV": -1.05, "lower_mark_eV": -2.4, "upper_mark_eV": -0.2}, "Ni 3d": {"electrons_per_atom": 8.9, "centre_eV": -2.16, "lower_mark_eV": -2.7, "upper_mark_eV": -1.3}}, "states_at_the_fermi_level_per_eV_per_atom": 1.08, "mean_states_per_eV_per_atom_in_ranges_from_the_fermi_level": {"−1.5 to 0 eV": 1.05, "−0.3 to 0 eV": 1.13, "0 to 0.3 eV": 1.03, "0 to 1.5 eV": 1.19}, "shares_at_the_fermi_level_percent": {"Sc 3d": 51, "Zr 4d": 23, "Ni 3d": 10, "the rest": 17}, "states_at_the_fermi_level_per_eV_per_atom_of_its_element": {"Sc 3d": 0.91, "Zr 4d": 1.24, "Ni 3d": 0.51}}, "structure": {"cell": {"a": 17.281, "b": 3.244, "c": 7.567, "beta": 102.8}, "sites": [["Sc", "4i", 0.0046, 0, 0.1989], ["Sc", "4i", 0.1788, 0, 0.8856], ["Sc", "4i", 0.1965, 0, 0.3147], ["Zr", "4i", 0.4099, 0, 0.4532], ["Ni", "4i", 0.3936, 0, 0.9309]], "relaxed_in": "r²SCAN", "starting_structure": "a calculated one from the Alexandria database"}, "ground_state": {"method": "r²SCAN", "program": "our DFT code", "energy_above_hull_meV_per_atom": 79, "magnetic_order": "ferromagnetic"}, "notes_on_the_results": {"notes": ["Within 1.5 eV of the Fermi level the density of states, per eV and atom and averaged over about 0.1 eV, is highest (1.40) at +1.25 eV. Within 1.5 eV of the Fermi level it is lowest (0.77) at the lower end of that range.", "The remaining notes are on the crystal's structure and ground state.", "DFT often gives a metal weak moments that the real one lacks, so this one's may not be real."]}, "run_times": {"this_property": ["Our DFT code, r²SCAN single point with density of states (10 atoms, 605 k-points, 3,969-point k-mesh for the density of states, spin-polarised): 5.3 min on 16 vCPUs (Intel Xeon)."]}}